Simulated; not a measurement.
{"formula": "La3CoSn", "space_group": "P-1", "property": "relaxed structure and formation energy", "method": {"name": "r²SCAN", "program": "dft", "known_error": "On alloys and other crystals with few anions or none in our tests, it missed measured formation enthalpies by 0.05 eV per atom and volumes by 1.5% on average. Its competing phases and elements may have used any of our builds. Put on one zero, their energies agreed within 0.13 meV per atom in nine of ten, but about one magnetic run in fifty ended in another state."}, "notes": ["The values with spin–orbit coupling rest on a further run, with no atom moved. All the others leave it out.", "The hull is built from a list of measured and predicted phases of these elements, in the same method. Most of those were relaxed by a learned potential and then loosely by DFT, which in a few left the potential's cell as it was.", "In our tests the cohesive energies of 22 transition metals missed by 0.4 eV per atom on average, and a compound carries its elements' errors in proportion.", "The states at the Fermi level are averaged over about 0.1 eV.", "A label such as La1 counts that element's sites, in the structure's order.", "The formation energy is relative to double hcp La, ferromagnetic fcc Co (lower in r²SCAN than its usual form) and grey Sn.", "r²SCAN puts the magnetic metals Cr, Fe and Co too low in energy beside many of their compounds, so one that has been made can seem unstable, most of all where that element is among its competing phases. In our tests, the formation energies of CoSb, Co₂P, Zr₂Co, HfCo₂, FeGe, FeSi and Cr₃Si lay about 0.1 to 0.2 eV per atom above measured ones, but those of Pt's alloys with Cr or Fe (CrPt₃, FePt, FePt₃ and Fe₃Pt) lay about as far below. r²SCAN puts grey tin, the reference for Sn, about 0.1 eV per atom too far below white tin, the metal (against the real difference in Mehl et al., arXiv:2010.07168). So a metal's formation energy can be about 0.1 eV too high for each Sn atom, as our fit to measured intermetallics also finds, with a wide scatter. That changes its energy above the hull only where elemental Sn is a competing phase."], "caution": "Some of these results are doubtful; see the notes after them.", "values": {"formation_energy_eV_per_atom": -0.422, "energy_above_hull_meV_per_atom": 67, "cohesive_energy_eV_per_atom": 4.38, "band_gap_eV": 0.0, "states_at_fermi_level_per_eV_per_atom": 0.81, "unenhanced_sommerfeld_coefficient_mJ_per_K2_per_mol_of_atoms": 1.9, "density_g_per_cm3": 6.82, "volume_Å3_per_atom": 28.94, "magnetic_order": "none", "formation_energy_with_spin_orbit_eV_per_atom": -0.423, "band_gap_with_spin_orbit_eV": 0.0, "states_at_fermi_level_with_spin_orbit_per_eV_per_atom": 0.81, "dimensions_of_bonding": 3, "is_polar": false, "nearest_neighbours_Å": {"La–Co": 2.41, "Co–Sn": 2.67}, "neighbours": {"La1": "2 Co at 2.85 and 3.15 Å, 3 Sn (1 at 3.37, 1 at 3.44 and 1 at 3.63 Å) and 7 La at 3.58 to 3.87 Å [1 more Co at 3.72 Å]", "La2": "2 Co at 2.64 and 3.05 Å, 3 Sn (1 at 3.32, 1 at 3.49 and 1 at 3.57 Å) and 6 La at 3.43 to 3.87 Å", "La3": "2 Co at 2.41 and 3.25 Å, 5 La at 3.43 to 3.68 Å and 3 Sn (1 at 3.48, 1 at 3.59 and 1 at 3.63 Å) [1 more Sn at 3.82 Å]", "Co": "6 La at 2.41 to 3.25 Å, 1 Sn at 2.67 Å and 1 Co at 2.75 Å", "Sn": "1 Co at 2.67 Å and 9 La at 3.32 to 3.63 Å [1 more La at 3.82 Å]"}, "lowest_mixture_of_other_formulas": [{"formula": "La5CoSn2", "space_group": "Pbam", "share_of_atoms": 0.8, "formation_energy_eV_per_atom": -0.594, "structure_is_from": "Alexandria"}, {"formula": "LaCo", "space_group": "P6_3/mmc", "share_of_atoms": 0.2, "formation_energy_eV_per_atom": -0.07, "structure_is_from": "our own calculations"}], "energy_above_that_mixture_meV_per_atom": 67}, "structure": {"cell": {"a": 6.159, "b": 6.959, "c": 7.249, "alpha": 107.98, "beta": 100.1, "gamma": 92.47}, "sites": [["La", "2i", 0.1746, 0.3858, 0.156], ["La", "2i", 0.2945, 0.3, 0.66], ["La", "2i", 0.3129, 0.854, 0.7673], ["Co", "2i", 0.438, 0.6897, 0.0094], ["Sn", "2i", 0.1898, 0.9027, 0.25]], "relaxed_in": "r²SCAN", "before_relaxation": {"source": "a calculated one from the Alexandria database", "space_group": "P-1", "cell": {"a": 6.147, "b": 6.991, "c": 7.207, "alpha": 107.65, "beta": 99.64, "gamma": 92.98}, "sites": [["La", "2i", 0.1755, 0.3828, 0.153], ["La", "2i", 0.2903, 0.3079, 0.6549], ["La", "2i", 0.3084, 0.8664, 0.7657], ["Co", "2i", 0.4458, 0.6869, 0.02], ["Sn", "2i", 0.1902, 0.9023, 0.2521]]}}, "notes_on_the_results": {"notes": ["DFT reaches this structure both by itself and after a learned potential has taken the relaxation's first steps. No distortion of lower symmetry was looked for, except any that an order of spins or orbitals brings, so the crystal may be unstable against one.", "Another structure of this formula, one from Alexandria in space group Pm-3m, lies 38 meV per atom below the crystal. That structure has a formation energy of −0.460 eV per atom and 29.4 Å³ per atom, and is listed with 5 atoms in its primitive cell. On its own mesh of k-points, that structure's gap is zero in r²SCAN.", "No lower state came from starting with parallel or opposed spins. The first, coarse run had moments, which died in the relaxation."]}, "run_times": {"relaxation_and_ground_state": ["The learned potential PET-OMat, first guess at the structure, which DFT may not use (10 atoms): 7 s on 4 vCPUs (AMD EPYC).", "r²SCAN single point, 2 runs (10 atoms, 36 k-points, spin-polarised): 81 to 95 s each on 4 vCPUs (Intel Xeon).", "r²SCAN single point, 12 runs: from 10 s (10 atoms, 180 k-points, light settings) to 63 s (20 atoms, 96 k-points, spin-polarised, light settings) on 16 vCPUs (AMD EPYC), summing to 7.1 min.", "r²SCAN relaxation, 4 runs (10 atoms, spin-polarised): from 38 s (60 k-points, 9 steps) to 93 s (150 k-points, 8 steps) on 16 vCPUs (AMD EPYC), summing to 4.4 min.", "r²SCAN single point with band energies (10 atoms, 180 k-points, bands at 434 k-points): 34 s on 16 vCPUs (AMD EPYC).", "r²SCAN single point with density of states (10 atoms, 75 k-points, 600-point k-mesh for the density of states): 16 s on 16 vCPUs (AMD EPYC).", "r²SCAN+SOC single point with density of states (10 atoms, 75 k-points, 600-point k-mesh for the density of states): 50 s on 16 vCPUs (AMD EPYC).", "Together these used 3.7 vCPU-hours."]}}